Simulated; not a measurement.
{"formula": "MgRuO4", "space_group": "P2_1/c", "property": "Mössbauer parameters", "of": {"nucleus": "99Ru"}, "method": {"name": "r²SCAN", "program": "dft", "known_error": "In our tests its isomer shifts missed 11 measured ones by 0.06 mm/s on average, of a range of 1.9."}, "notes": ["The parameters are for atoms at rest. Velocities are for the γ ray of 89.4 keV. The coupling is eQVzz, for the excited level's tabulated quadrupole moment Q of +231 mb (Stone, IAEA, INDC(NDS)-0833, 2021).", "The hyperfine field rests on the calculated magnetic order, leaves out its orbital and dipolar parts, which can be as large, and isn't given as a value. In our tests on two oxides, with parallel spins, it was 0.9 and 2.9 times the measured one.", "The isomer shift is against Ru metal, from the density at the nucleus by a straight line that is fitted to the measured shifts of 11 sites. Four of those are complex ions, which we calculated in salts of our own choice. We haven't compared this nucleus's calculated couplings with measured ones.", "The gradients are those of the magnetic state, whose order, uneven filling of the orbitals or slight distortion can give a site a gradient or an asymmetry that the structure's symmetry forbids.", "The gradient at Ru depends on how its open d shell is filled, which spin–orbit coupling, left out here, can change. In our tests on four salts of Fe with nearly degenerate d orbitals, the splittings were mostly 1.6 to 3 times too large.", "Where the asymmetry is near 1, the signs and Vzz's axis say little.", "The remaining notes are on the crystal's structure and ground state.", "Without a U, r²SCAN can turn an insulating oxide or halide with moments into a metal.", "r²SCAN can give a metal moments that are too large, or that the real one lacks, and can choose the wrong order."], "caution": "The crystal's structure or ground state is in some doubt; see the notes after the results.", "values": {"sites": {"Ru": {"isomer_shift_mm_per_s": 0.28, "quadrupole_coupling_mm_per_s": 1.02, "Vzz_1e21_V_per_m2": 13.2, "asymmetry": 0.83, "Vzz_axis": "towards a neighbouring O", "contact_hyperfine_field_T": null}}}, "structure": {"cell": {"a": 5.537, "b": 4.589, "c": 5.499, "beta": 113.35}, "sites": [["Mg", "2a", 0, 0, 0], ["Ru", "2d", 0.5, 0, 0.5], ["O", "4e", 0.1834, 0.1909, 0.369], ["O", "4e", 0.3542, 0.7242, 0.6712]], "relaxed_in": "r²SCAN", "starting_structure": "a calculated one from the Alexandria database"}, "ground_state": {"method": "r²SCAN", "program": "dft", "energy_above_hull_meV_per_atom": 67, "magnetic_order": "antiferromagnetic"}, "notes_on_the_results": {"notes": ["At Ru the calculation gives a contact hyperfine field of size 31.1 T.", "By Löwdin's projections, Ru's d orbitals hold 5.89 electrons, and dxy + dx²−y² − (dxz + dyz)/2 − dz² is +0.10, with z along the axis of Vzz. These counts move charge from anions to cations, so they compare only between sites with like neighbours, and to about 0.03 electron. A positive imbalance makes Vzz more positive, but uneven p orbitals, which aren't counted, often outweigh it.", "The remaining notes are on the crystal's structure and ground state.", "The ground state leaves out spin–orbit coupling, which is strong on Ru, and can change or remove the moments, and with them the order and any gap."]}, "run_times": {"this_property": ["r²SCAN single point with electric field gradients, 2 runs (24 atoms, spin-polarised): 57 s (360 k-points) and 1.9 min (792 k-points) on 16 vCPUs (AMD EPYC).", "r²SCAN single point (24 atoms, 360 k-points, spin-polarised): 70 s on 16 vCPUs (AMD EPYC).", "Together these used 65 vCPU-minutes."]}}